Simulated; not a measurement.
{"formula": "RhPd6Au", "space_group": "P4/mmm", "property": "relaxed structure and formation energy", "method": {"name": "r²SCAN", "program": "dft", "known_error": "On alloys and other crystals with few anions or none in our tests, it missed measured formation enthalpies by 0.05 eV per atom and volumes by 1.5% on average. Its competing phases and elements may have used any of our builds. Put on one zero, their energies agreed within 0.13 meV per atom in nine of ten, but about one magnetic run in fifty ended in another state."}, "notes": ["A learned potential took the relaxation's first steps, and DFT finished it. No distortion of lower symmetry was looked for, except any that an order of spins or orbitals brings, so the crystal may be unstable against one.", "The values with spin–orbit coupling rest on a further run, with no atom moved and the spins started along c. All the others leave it out.", "The hull is built from a list of measured and predicted phases of these elements, in the same method. Most of those were relaxed by a learned potential and then loosely by DFT, which in a few left the potential's cell as it was.", "In our tests the cohesive energies of 22 transition metals missed by 0.4 eV per atom on average, and a compound carries its elements' errors in proportion.", "The states at the Fermi level are averaged over about 0.1 eV.", "A label such as Pd1 counts that element's sites, in the structure's order.", "The formation energy is relative to fcc Rh, fcc Pd (ferromagnetic in r²SCAN, unlike the real metal; the moments lower that metal by about 10 meV per Pd atom) and fcc Au.", "Our list of phases has no other structure of this formula, so none was compared.", "The magnetic orders were compared without spin–orbit coupling, which is strong on Rh, and can change which is lowest.", "r²SCAN can give a metal moments that are too large, or that the real one lacks, and can choose the wrong order."], "values": {"formation_energy_eV_per_atom": 0.001, "energy_above_hull_meV_per_atom": 29, "cohesive_energy_eV_per_atom": 4.18, "band_gap_eV": 0.0, "states_at_fermi_level_per_eV_per_atom": 1.04, "unenhanced_sommerfeld_coefficient_mJ_per_K2_per_mol_of_atoms": 2.45, "density_g_per_cm3": 12.83, "volume_Å3_per_atom": 15.19, "magnetic_order": "ferromagnetic", "kind_of_order_is_decided_in_this_method": true, "net_moment_μB_per_formula_unit": 3.62, "formation_energy_with_spin_orbit_eV_per_atom": -0.002, "band_gap_with_spin_orbit_eV": 0.0, "states_at_fermi_level_with_spin_orbit_per_eV_per_atom": 1.11, "dimensions_of_bonding": 3, "is_polar": false, "nearest_neighbours_Å": {"Pd–Pd": 2.74, "Rh–Pd": 2.74, "Pd–Au": 2.78}, "neighbours": {"Rh": "12 Pd (8 at 2.74 and 4 at 2.78 Å) [cuboctahedron]", "Pd1": "8 Pd at 2.74 Å and 4 Rh at 2.78 Å [cuboctahedron]", "Pd2": "4 Au at 2.78 Å and 8 Pd at 2.82 Å [cuboctahedron]", "Pd3": "2 Rh at 2.74 Å, 8 Pd (2 at 2.74, 4 at 2.78 and 2 at 2.82 Å) and 2 Au at 2.82 Å [cuboctahedron]", "Au": "12 Pd (4 at 2.78 and 8 at 2.82 Å) [cuboctahedron]"}, "shortest_distances_of_other_pairs_Å": {"Rh–Rh": 3.92, "Au–Au": 3.92, "Rh–Au": 3.94}, "lowest_mixture_of_other_formulas": [{"formula": "Pd3Au", "space_group": "Pm-3m", "share_of_atoms": 0.5, "formation_energy_eV_per_atom": -0.055, "structure_is_from": "the Materials Project"}, {"formula": "Pd", "share_of_atoms": 0.375}, {"formula": "Rh", "share_of_atoms": 0.125}], "energy_above_that_mixture_meV_per_atom": 29}, "structure": {"cell": {"a": 3.925, "c": 7.886}, "sites": [["Rh", "1a", 0, 0, 0], ["Pd", "1c", 0.5, 0.5, 0], ["Pd", "1d", 0.5, 0.5, 0.5], ["Pd", "4i", 0, 0.5, 0.2424], ["Au", "1b", 0, 0, 0.5]], "relaxed_in": "r²SCAN", "before_relaxation": {"source": "a calculated one from the Alexandria database", "space_group": "P4/mmm", "cell": {"a": 3.965, "c": 7.925}, "sites": [["Rh", "1a", 0, 0, 0], ["Pd", "1c", 0.5, 0.5, 0], ["Pd", "1d", 0.5, 0.5, 0.5], ["Pd", "4i", 0, 0.5, 0.2432], ["Au", "1b", 0, 0, 0.5]]}}, "run_times": {"relaxation_and_ground_state": ["The learned potential PET-MAD, first guess at the structure, which DFT may not use (8 atoms): 12 s on 4 vCPUs (Intel Xeon).", "r²SCAN single point, 13 runs: from 10 s (8 atoms, 384 k-points, light settings) to 51 s (8 atoms, 784 k-points, spin-polarised) on 4 vCPUs (AMD EPYC), summing to 4.8 min.", "r²SCAN single point, 9 runs (spin-polarised): from 15 s (16 atoms, 200 k-points, light settings) to 56 s (32 atoms, 144 k-points, light settings) on 16 vCPUs (AMD EPYC), summing to 5.3 min.", "r²SCAN relaxation, 3 runs (spin-polarised): from 9 s (8 atoms, 294 k-points, 4 steps) to 1.8 min (32 atoms, 196 k-points, 5 steps) on 16 vCPUs (AMD EPYC), summing to 2.5 min.", "r²SCAN single point with band energies (8 atoms, 784 k-points, bands at 186 k-points, spin-polarised): 20 s on 16 vCPUs (AMD EPYC).", "r²SCAN single point with density of states (8 atoms, 144 k-points, 1,152-point k-mesh for the density of states, spin-polarised): 53 s on 4 vCPUs (AMD EPYC).", "r²SCAN+SOC single point with density of states (8 atoms, 144 k-points, 1,152-point k-mesh for the density of states): 21 s on 16 vCPUs (AMD EPYC).", "Together these used 2.7 vCPU-hours."]}}